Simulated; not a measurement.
{"film": "amorphous Zr₂Al₂O₇", "guest": "Ir", "charge": "0", "method": "Plane-wave PAW DFT in our DFT code, at Γ, in fixed periodic cells with one added atom of the guest. Many starts were proposed by a learned potential, and r²SCAN found every structure here, with a cutoff of 330 eV, coarse grids and a held total spin. Energies are single points at those structures, with a free spin and the program's search for lower electronic states, in r²SCAN, r²SCAN+rVV10 and PBEsol at 570 eV, and in HSE06 and DD-PBE0 at 510 eV. (The cutoffs are smooth, and the program's warnings quote their upper ends, 10% higher.) Another method may prefer another site, spin or path than r²SCAN's. DD-PBE0 is PBE0 with 1/ε∞ of exact exchange, here 0.26. A full shell with a wide gap was tested for a magnetic state only in r²SCAN. There is no spin–orbit coupling, and no thermal or zero-point term. A cell's highest filled and lowest empty Kohn–Sham levels are given where they lie at the guest, shifted for its images, which can put them outside the gap.", "cells": "The film is modelled by 6 periodic cells, with no surface, which were chosen from 8 for a low energy and a wide gap. First the learned potential PET-MAD-S 1.6 quenched them from the melt at a median rate of about 60 K/ps, with springs to keep hot anions from pairing. r²SCAN, in an earlier build of our DFT code, then aged each by keeping whichever of over 100 local disturbances lowered it, and r²SCAN+rVV10 relaxed it to zero stress. This record uses 2 of them.", "check_against_measurements": "This film and charge haven't been checked. In the method's main check, which it missed, singly charged ions' barriers in SiO₂ and As₂Se₃ were about a quarter too low. Six looser comparisons were from 56% too low to 31% too high, and four disputed or doubtful measurements were missed by factors of 2 to 9.", "known_errors": "Cells' barriers scatter by a median 21% of their mean. A missed chain leaves a barrier too high, and a missed site too low. Searched twice as hard from another seed, 11 barriers under 2.8 eV moved by a mean of 7% (37% at worst). Higher ones are usually too high: 11 moved by a mean of 12% (39% at worst), mostly downwards. The RPA, at r²SCAN's structures, differed from 113 full shells' barriers by a mean of 4%, and VASP's r²SCAN from 14 barriers by 1%. In cells four times as large, 9 barriers at charge +1 moved by a mean of 1.4%, and 3 other saddles weren't found again. Real films have rarer and deeper traps, and other defects, than a few small cells do.", "film_alone": {"atoms_in_a_cell": {"Al": 20, "O": 70, "Zr": 20}, "density_g_per_cm3": 4.74, "r²SCAN_permittivity_at_Γ_as_a_median_of_three_cells": {"static": 15.85, "optical": 3.91}, "gap_at_Γ_eV": {"r²SCAN": 4.27, "r²SCAN+rVV10": 4.26, "PBEsol": 3.74, "HSE06": 5.4, "DD-PBE0": 6.26}}, "definitions": "A cell's barrier is the highest top on the lowest chain of hops found that takes the guest from its lowest site to a site at least 10 Å away, and counts from the lowest site. The search, in r²SCAN, pulled the guest from the low sites in many directions, ran elastic bands between some of them, converged the saddles that mattered, and relaxed to both sides of each. The other methods were run only at the first site and r²SCAN's one or two highest tops, so they can miss their own highest. It's that atom's own barrier, with no field and no other defect. The charge is the whole cell's, and the barrier has no correction for its images. The film's strain energy is that of its atoms as they stand, with the guest taken away, over the untouched film. Its lasting change compares the last site with the first, each emptied and relaxed. Two of the film's atoms count as bonded up to 0.33 Å over their covalent radii's sum, unless both are Si, Ge, B or P and they share two or more N, O or C neighbours. A bond is listed as broken or made only if their distance also changes by over 0.5 Å, and a metal's contacts with metals, Si or Ge aren't listed.", "this_charge's_mean_energy_over_the_stablest_at_mid-gap_eV": {"r²SCAN": 1.21, "HSE06": 1.53}, "mean_barrier_eV": {"r²SCAN": 2.36, "r²SCAN+rVV10": 2.37, "PBEsol": 2.14, "HSE06": 2.31, "DD-PBE0": 2.32}, "methods_spread_percent_of_r²SCAN's": 10, "methods_agree_on_the_cells'_order": true, "rates": {"about": "log₁₀ of the rate a second of such a move, from each method's mean barrier, with an assumed prefactor of 10¹³ a second, no field, and the film and the charge unchanged. An error of 0.2 eV is 1.5 powers of ten at 400 °C.", "100 °C": {"r²SCAN": -18.9, "r²SCAN+rVV10": -19.0, "PBEsol": -15.9, "HSE06": -18.2, "DD-PBE0": -18.3, "r²SCAN's_slowest_and_fastest_cells": [-21.1, -16.7]}, "400 °C": {"r²SCAN": -4.7, "r²SCAN+rVV10": -4.7, "PBEsol": -3.0, "HSE06": -4.3, "DD-PBE0": -4.4, "r²SCAN's_slowest_and_fastest_cells": [-5.9, -3.5]}}, "by_cell": {"cell 1": {"search": "10 paths that a learned potential proposed, 497 pulls and 21 bands met 217 sites and 60 converged saddles, in 16,494 force calls, of which the last 3,773 gained little or nothing.", "barrier_eV": {"r²SCAN": 2.2, "r²SCAN+rVV10": 2.21, "PBEsol": 1.89, "HSE06": 2.18, "DD-PBE0": 2.2}, "r²SCAN": {"lowest_site": {"film's_bonds_changed": {"broken": {"Al–O": 1}, "made": {"Al–O": 1}}, "neighbours_Å": "O 2.06, O 2.07, O 2.25, Zr 2.59", "guest's_Bader_charge_e": -0.06, "cell's_moment_μB": 1.0, "guest's_Hirshfeld_moment_μB": 0.67, "highest_filled_level": {"over_the_film's_valence_edge_eV": 1.25, "share_on_the_guest": 0.65}, "lowest_empty_level": {"over_the_film's_valence_edge_eV": 2.85, "share_on_the_guest": 0.58}, "film's_strain_energy_eV": 1.34, "atoms_within_3.6_Å_of_the_guest_xyz": "O -1.90 -0.79 -0.02; O 1.92 0.76 0.11; O 0.69 -0.50 -2.08; Al 0.99 2.39 0.11; Zr -1.15 -1.16 2.01; Zr 2.45 -1.04 -0.92; Al 0.13 1.04 -2.81; Zr 2.08 0.19 2.16; O 0.88 2.32 -1.72; O 1.02 2.04 1.99; O -1.60 0.51 -2.52; Al -2.26 -1.00 -1.84; O -0.75 2.96 0.57; O -2.23 0.62 2.11; O 0.70 -1.32 2.77; O -1.07 -2.47 -1.96; O 2.95 -1.47 1.06"}, "highest_top": {"distance_from_the_lowest_site_Å": 3.1, "film's_bonds_changed_since_then": {"broken": {"Al–O": 1, "Zr–O": 1}, "made": {"Al–O": 1}}, "neighbours_Å": "O 2.03, O 2.20, O 2.24, O 2.27, Zr 2.54, O 2.58", "guest's_Bader_charge_e": 0.05, "cell's_moment_μB": 1.0, "guest's_Hirshfeld_moment_μB": 0.67, "highest_filled_level": {"over_the_film's_valence_edge_eV": 3.07, "share_on_the_guest": 0.53}, "film's_strain_energy_eV": 2.03, "atoms_within_3.6_Å_of_the_guest_xyz": "O -0.95 0.10 1.80; O -0.38 2.16 0.01; O 0.31 0.40 -2.18; O 0.45 -2.13 0.62; Zr 1.82 -1.37 -1.12; O -1.97 -1.38 -0.92; Zr 0.30 1.68 2.01; Al -0.72 1.89 -1.73; Al -1.32 -2.37 0.39; O 2.91 -1.08 0.62; O 0.39 -2.38 -2.20; O -2.46 1.73 -1.36; Zr -1.14 -1.09 -2.91; Zr 1.83 -1.88 2.25; O -2.33 -2.02 1.80"}, "hops": [{"top_eV": 1.93, "neighbours_at_the_top_Å": "O 2.15, O 2.24, O 2.42, O 2.44, Zr 2.49, O 2.55, Zr 2.62", "next_site_eV": 1.18, "neighbours_there_Å": "O 2.03, O 2.11, Zr 2.52, Zr 2.60, O 2.63, Zr 2.75", "guest_moves_Å": 1.9, "film's_largest_move_Å": 0.6, "lesser_sites_passed": 1}, {"top_eV": 2.05, "neighbours_at_the_top_Å": "O 2.08, O 2.17, O 2.30, Zr 2.52, Zr 2.52, O 2.60", "next_site_eV": 1.23, "neighbours_there_Å": "O 2.03, O 2.09, O 2.15, Zr 2.55, Zr 2.79", "guest_moves_Å": 1.9, "film's_largest_move_Å": 1.5, "lesser_sites_passed": 1}, {"top_eV": 2.2, "neighbours_at_the_top_Å": "O 2.03, O 2.20, O 2.24, O 2.27, Zr 2.54, O 2.58", "next_site_eV": 0.44, "neighbours_there_Å": "O 2.04, O 2.05, O 2.34, O 2.47, O 2.55, Zr 2.61, Zr 2.69", "guest_moves_Å": 1.8, "film's_largest_move_Å": 2.0, "lesser_sites_passed": 2}, {"top_eV": 1.58, "neighbours_at_the_top_Å": "O 1.96, O 1.99, Al 2.55, Zr 2.55, Zr 2.60", "next_site_eV": 0.9, "neighbours_there_Å": "O 2.02, O 2.07, O 2.27, Zr 2.55, Zr 2.61", "guest_moves_Å": 3.1, "film's_largest_move_Å": 0.4, "lesser_sites_passed": 2}, {"top_eV": 1.4, "neighbours_at_the_top_Å": "O 1.97, O 2.14, O 2.23, Zr 2.59, Zr 2.70", "next_site_eV": 0.52, "neighbours_there_Å": "O 1.95, O 2.04, O 2.48, Zr 2.52", "guest_moves_Å": 1.2, "film's_largest_move_Å": 1.1, "lesser_sites_passed": 1}, {"top_eV": 2.01, "top_is": "the highest point of a pull or a band, as no saddle converged", "neighbours_at_the_top_Å": "O 2.01, O 2.09, O 2.24, Zr 2.39, O 2.59, Zr 2.65", "next_site_eV": 1.91, "neighbours_there_Å": "O 2.02, O 2.05, O 2.21, Zr 2.47, Zr 2.58, Zr 2.61", "guest_moves_Å": 2.7, "film's_largest_move_Å": 0.9, "lesser_sites_passed": 3}], "film's_bonds_changed_at_the_end": {"broken": {"Al–O": 1, "Zr–O": 3}, "made": {"Al–O": 2, "Zr–O": 5}}, "lasting_change_in_the_film_eV": -0.07}}, "cell 2": {"search": "6 paths that a learned potential proposed, 212 pulls and 15 bands met 143 sites and 28 converged saddles, in 8,318 force calls, of which the last 4,105 gained little or nothing.", "barrier_eV": {"r²SCAN": 2.52, "r²SCAN+rVV10": 2.52, "PBEsol": 2.4, "HSE06": 2.44, "DD-PBE0": 2.44}, "r²SCAN": {"lowest_site": {"film's_bonds_changed": {"broken": {"Al–O": 3, "Zr–O": 2}, "made": {"Al–O": 3, "Zr–O": 2}}, "neighbours_Å": "O 1.91, O 1.97, Al 2.66", "guest's_Bader_charge_e": -0.03, "cell's_moment_μB": 1.0, "guest's_Hirshfeld_moment_μB": 0.76, "highest_filled_level": {"over_the_film's_valence_edge_eV": 1.68, "share_on_the_guest": 0.67}, "lowest_empty_level": {"over_the_film's_valence_edge_eV": 3.15, "share_on_the_guest": 0.64}, "film's_strain_energy_eV": 2.55, "atoms_within_3.6_Å_of_the_guest_xyz": "O 0.10 -1.58 -1.06; O 0.29 1.44 1.31; Zr -0.86 0.18 2.48; Al -2.51 0.78 -0.39; O 1.74 2.02 -1.13; O 0.91 -1.11 2.53; O -1.79 1.52 -1.85; O -2.58 0.74 1.36; O 1.08 0.18 -2.83; Zr -1.06 -2.84 -0.04; Al 1.00 2.84 0.50; O 2.61 -1.93 -0.01; Zr 2.00 -1.63 -2.02; Zr 0.03 2.34 -2.36; O -1.55 -2.15 2.02"}, "highest_top": {"distance_from_the_lowest_site_Å": 4.2, "film's_bonds_changed_since_then": {"broken": {"Al–O": 3, "Zr–O": 4}, "made": {"Al–O": 3, "Zr–O": 3}}, "neighbours_Å": "O 1.98, O 2.18, O 2.26, Al 2.52, Zr 3.24", "guest's_Bader_charge_e": -0.28, "cell's_moment_μB": 1.0, "guest's_Hirshfeld_moment_μB": 0.75, "highest_filled_level": {"over_the_film's_valence_edge_eV": 2.06, "share_on_the_guest": 0.74}, "lowest_empty_level": {"over_the_film's_valence_edge_eV": 3.89, "share_on_the_guest": 0.63}, "film's_strain_energy_eV": 1.93, "atoms_within_3.6_Å_of_the_guest_xyz": "O -1.88 -0.55 0.27; O 0.69 2.06 -0.26; O 1.83 0.01 -1.32; Al 0.61 1.35 -2.04; Al -1.19 -1.74 1.42; Al 1.71 1.65 1.16; Al -2.25 -0.11 -1.42; O -1.18 1.09 -2.21; Al 2.89 -1.00 -0.15; O 2.83 0.34 1.19; O -0.39 -3.15 0.44; Zr -1.44 1.52 2.47; O -1.65 -0.43 2.81; O 0.65 2.13 2.50; O 0.17 -2.11 2.59; O 0.46 -2.39 -2.37; O 2.40 -2.36 0.81; O -2.17 -1.58 -2.34"}, "hops": [{"top_eV": 2.16, "neighbours_at_the_top_Å": "O 1.93, O 1.94, Al 2.40, O 2.41, Al 2.54, Zr 2.82", "next_site_eV": 1.27, "neighbours_there_Å": "O 1.97, O 2.04, O 2.40, Al 2.51, Zr 2.64, Al 3.03", "guest_moves_Å": 2.8, "film's_largest_move_Å": 1.8, "lesser_sites_passed": 4}, {"top_eV": 2.52, "neighbours_at_the_top_Å": "O 1.98, O 2.18, O 2.26, Al 2.52, Zr 3.24", "next_site_eV": 0.66, "neighbours_there_Å": "O 2.04, O 2.07, O 2.51, Al 2.51, O 2.51, Zr 2.64", "guest_moves_Å": 4.5, "film's_largest_move_Å": 0.9, "lesser_sites_passed": 6}, {"top_eV": 2.04, "neighbours_at_the_top_Å": "O 2.07, O 2.08, O 2.11, O 2.48, Zr 2.51, O 2.65", "next_site_eV": 1.14, "neighbours_there_Å": "O 2.00, O 2.02, Zr 2.55, O 2.57, Al 2.60, Zr 2.65", "guest_moves_Å": 3.8, "film's_largest_move_Å": 0.6, "lesser_sites_passed": 3}, {"top_eV": 2.03, "neighbours_at_the_top_Å": "O 2.03, O 2.21, O 2.44, Al 2.50, O 2.61, Zr 2.62", "next_site_eV": 1.32, "neighbours_there_Å": "O 1.92, O 2.06, O 2.49, Zr 2.60", "guest_moves_Å": 2.5, "film's_largest_move_Å": 1.0, "lesser_sites_passed": 3}, {"top_eV": 1.85, "neighbours_at_the_top_Å": "O 2.01, O 2.07, O 2.20, Al 2.44, O 2.61, Zr 2.68", "next_site_eV": 0.67, "neighbours_there_Å": "O 2.02, O 2.06, O 2.26, Zr 2.65, O 2.66", "guest_moves_Å": 1.0, "film's_largest_move_Å": 1.1, "lesser_sites_passed": 1}, {"top_eV": 1.42, "neighbours_at_the_top_Å": "O 1.95, O 2.20, O 2.35, Al 2.49, O 2.57, O 2.65", "next_site_eV": 1.35, "neighbours_there_Å": "O 1.95, O 2.10, Al 2.43, O 2.62, O 2.63", "guest_moves_Å": 0.8, "film's_largest_move_Å": 0.5}], "film's_bonds_changed_at_the_end": {"broken": {"Al–O": 1, "Zr–O": 3}, "made": {"Al–O": 1, "Zr–O": 1}}, "lasting_change_in_the_film_eV": 0.05}}}, "run_times": ["further relaxations at one charge, in r²SCAN at the searches' cutoff, in our DFT code, 2 runs (111 atoms): 119 to 145 s each on one H100.", "a stretch of the search for hops, in r²SCAN at the searches' cutoff, in our DFT code, 5 runs (111 atoms): 774 to 1,597 s each on one H100.", "searches for saddles and their ends with a learned potential, and not DFT, 4 runs (111 atoms): 695 to 743 s each on one shared H100.", "saddles from proposed paths, in r²SCAN at the searches' cutoff, in our DFT code, 2 runs (111 atoms): 238 to 364 s each on one H100.", "bands that could complete a lower chain, in r²SCAN at the searches' cutoff, in our DFT code, 2 runs (111 atoms): 85 to 89 s each on one H100.", "single points in r²SCAN, with the search for lower states, in our DFT code, 8 runs (110 to 111 atoms): 105 to 442 s each on 8 vCPUs (AMD EPYC 9755).", "single points in r²SCAN, then r²SCAN+rVV10, then PBEsol, with the search for lower states, in our DFT code, 5 runs (111 atoms): 148 to 197 s each on 8 vCPUs (AMD EPYC 9755).", "single points in HSE06, then DD-PBE0, with the search for lower states, in our DFT code, 5 runs (111 atoms): 26 to 30 s each on one H100.", "relaxations of the film with the guest taken out, in r²SCAN at the searches' cutoff, in our DFT code, 2 runs (110 atoms): 214 to 415 s each on 4 vCPUs (AMD EPYC 9755)."]}